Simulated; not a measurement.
{"formula": "Cu2Au8Sn", "space_group": "Cmmm", "property": "relaxed structure and formation energy", "method": {"name": "r²SCAN", "program": "dft", "known_error": "On alloys and other crystals with few anions or none in our tests, it missed measured formation enthalpies by 0.05 eV per atom and volumes by 1.5% on average. Its competing phases and elements may have used any of our builds. Put on one zero, their energies agreed within 0.13 meV per atom in nine of ten, but about one magnetic run in fifty ended in another state."}, "notes": ["A learned potential took the relaxation's first steps, and DFT finished it. No distortion of lower symmetry was looked for, except any that an order of spins or orbitals brings, so the crystal may be unstable against one.", "The values with spin–orbit coupling rest on a further run, with no atom moved. All the others leave it out.", "The hull is built from a list of measured and predicted phases of these elements, in the same method. Most of those were relaxed by a learned potential and then loosely by DFT, which in a few left the potential's cell as it was.", "In our tests the cohesive energies of 22 transition metals missed by 0.4 eV per atom on average, and a compound carries its elements' errors in proportion.", "The states at the Fermi level are averaged over about 0.1 eV.", "A label such as Au1 counts that element's sites, in the structure's order.", "The formation energy is relative to fcc Cu, fcc Au and grey Sn.", "Our list of phases has no other structure of this formula, so none was compared.", "r²SCAN puts grey tin, the reference for Sn, about 0.1 eV per atom too far below white tin, the metal (against the real difference in Mehl et al., arXiv:2010.07168). So a metal's formation energy can be about 0.1 eV too high for each Sn atom, as our fit to measured intermetallics also finds, with a wide scatter. That changes its energy above the hull only where elemental Sn is a competing phase."], "structure": {"cell": {"a": 8.281, "b": 11.184, "c": 4.149}, "sites": [["Cu", "4i", 0, 0.1104, 0], ["Au", "4h", 0.1652, 0, 0.5], ["Au", "4j", 0, 0.2442, 0.5], ["Au", "8p", 0.1792, 0.3614, 0], ["Sn", "2c", 0.5, 0, 0.5]], "relaxed_in": "r²SCAN", "before_relaxation": {"source": "a calculated one from the Alexandria database", "space_group": "Cmmm", "cell": {"a": 8.41, "b": 11.003, "c": 4.325}, "sites": [["Cu", "4i", 0, 0.1132, 0], ["Au", "4h", 0.1643, 0, 0.5], ["Au", "4j", 0, 0.2434, 0.5], ["Au", "8p", 0.1771, 0.3635, 0], ["Sn", "2c", 0.5, 0, 0.5]]}}, "values": {"formation_energy_eV_per_atom": 0.022, "energy_above_hull_meV_per_atom": 71, "cohesive_energy_eV_per_atom": 3.47, "band_gap_eV": 0.0, "states_at_fermi_level_per_eV_per_atom": 0.29, "unenhanced_sommerfeld_coefficient_mJ_per_K2_per_mol_of_atoms": 0.68, "density_g_per_cm3": 15.74, "volume_Å3_per_atom": 17.47, "magnetic_order": "none", "formation_energy_with_spin_orbit_eV_per_atom": 0.023, "band_gap_with_spin_orbit_eV": 0.0, "states_at_fermi_level_with_spin_orbit_per_eV_per_atom": 0.3, "dimensions_of_bonding": 3, "is_polar": false, "nearest_neighbours_Å": {"Cu–Cu": 2.47, "Cu–Au": 2.56, "Au–Au": 2.74, "Au–Sn": 2.77}, "neighbours": {"Cu": "1 Cu at 2.47 Å and 10 Au (8 at 2.56 to 2.77 and 2 at 3.17 Å)", "Au1": "7 Au (1 at 2.74, 4 at 2.89 and 2 at 3.05 Å), 1 Sn at 2.77 Å and 4 Cu at 2.77 Å", "Au2": "2 Cu at 2.56 Å (108° apart), 1 Sn at 2.86 Å and 6 Au (4 at 2.87 and 2 at 3.05 Å)", "Au3": "2 Cu at 2.68 and 3.17 Å, 7 Au at 2.75 to 3.10 Å and 2 Sn at 2.98 Å", "Sn": "12 Au (2 at 2.77, 2 at 2.86 and 8 at 2.98 Å) [cuboctahedron]"}, "lowest_mixture_of_other_formulas": [{"formula": "CuAu2", "space_group": "I4/mmm", "share_of_atoms": 0.545, "formation_energy_eV_per_atom": -0.046, "structure_is_from": "Alexandria"}, {"formula": "Au", "share_of_atoms": 0.273}, {"formula": "AuSn", "space_group": "P6_3/mmc", "share_of_atoms": 0.182, "formation_energy_eV_per_atom": -0.13, "structure_is_from": "the Materials Project"}], "energy_above_that_mixture_meV_per_atom": 71}, "notes_on_the_results": {"notes": ["No lower state came from starting with parallel spins."]}, "run_times": {"relaxation_and_ground_state": ["The learned potential PET-MAD, first guess at the structure, which DFT may not use (11 atoms): 13 s on 4 vCPUs (AMD EPYC).", "r²SCAN single point, 5 runs (11 atoms): from 19 s (225 k-points, light settings) to 51 s (225 k-points, spin-polarised, light settings) on 4 vCPUs (Intel Xeon), summing to 3.0 min.", "r²SCAN relaxation, 2 runs (11 atoms): 18 s (224 k-points, 6 steps) and 43 s (432 k-points, 8 steps) on 16 vCPUs (Intel Xeon).", "r²SCAN single point with band energies (11 atoms, 240 k-points, bands at 185 k-points): 36 s on 16 vCPUs (Intel Xeon).", "r²SCAN single point with density of states (11 atoms, 147 k-points, 1,176-point k-mesh for the density of states): 17 s on 16 vCPUs (Intel Xeon).", "r²SCAN+SOC single point with density of states (11 atoms, 147 k-points, 1,176-point k-mesh for the density of states): 34 s on 16 vCPUs (AMD EPYC).", "Together these used 53 vCPU-minutes."]}}